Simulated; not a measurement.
{"title": "HCl breaking the Ge–Ge dimer bond of (*Ge)₂(*GeH)Ge(CH₃), on Ge(100)-(2×1), with one H on each dimer atom", "sort": "cleavage of a dimer bond", "process": "chemical etching, by neutral molecules or atoms in a vacuum, with no ions, light or solvent", "equation": "(*Ge)₂(*GeH)Ge(CH₃) + HCl(g) → (*Ge)₂GeCl(CH₃) + *GeH₂", "notation": "A star marks an atom that is bound to the rest of the solid, a dot a dangling bond, and (g) one molecule or atom in the gas.", "surface": "Ge(100)-(2×1), with one H on each dimer atom. On the reacting Ge atom, CH₃ took the place of H.", "molecules": ["HCl, hydrogen chloride"], "series": [{"series": "A molecule breaks one of a surface atom's bonds (the proton's relay: none; the surface: Ge(100)-(2×1), with one H on each dimer atom; the site: 1; the bond: to *GeH (a dimer bond); the atom's end groups: (CH₃); the atom's bonds to the solid: 3)", "what_changes": "the etchant", "here": "HCl"}, {"series": "A molecule breaks one of a surface atom's bonds (the etchant: HCl; the proton's relay: none; the surface: Ge(100)-(2×1), with one H on each dimer atom; the site: 1; the bond: to *GeH (a dimer bond); the atom's bonds to the solid: 3)", "what_changes": "the atom's end groups", "here": "(CH₃)"}, {"series": "A molecule breaks one of a surface atom's bonds (the etchant: HCl; the proton's relay: none; the atom's end groups: (CH₃); the atom's bonds to the solid: 3; the kind of bond: one to the solid)", "what_changes": "the surface and its site", "here": "Ge(100)-(2×1), with one H on each dimer atom; site 1; (*Ge)₂(*GeH)Ge(CH₃); bond to *GeH (a dimer bond)"}], "method": {"slab": "The slab was cut from the bulk crystal, with 7 atomic layers and an H-capped back. The lowest 2 layers and their H are held. For this record DFT relaxed all but the 32 held atoms of the slab's 83 (Ge₅₆CH₂₆), in a periodic cell of 11.31 by 11.31 Å at 90° (1.28 nm²) that is 27.5 Å high. The cell's sides and the held atoms' places were set beforehand, with our DFT code, another plane-wave PAW code.", "dft": "Plane-wave PAW DFT in VASP 6.6.1, with a cutoff of 500 eV, a 2×2 mesh of k-points shifted from Γ by 0.5 and 0.5 of a step, Gaussian smearing of 0.01 eV and a dipole correction. Each gas is one molecule in a box, at the same cutoff. The PAW datasets are VASP's C_GW_new, Cl_h, Ge_GW, Ge_d and H_GW, whose projectors are applied in real space on slabs. Of an element's two, the one with the d shell as valence is for its atoms in the bonds that the search named, those that leave, those bound to N, O or F before the step, and a gas's. Structures were converged on r²SCAN+rVV10's own forces, to 0.045 eV/Å unless a doubt says otherwise, by our optimiser, in which a learned potential only chooses the next point. Each energy is then a single point from a fresh start, with its total moment held at a whole number. Where a closed shell on a slab had orbitals that polarise easily, or a narrow gap, a start with opposed moments was tried too, and a triplet if that won, if the gap was narrow or, in r²SCAN+rVV10, if one atom had filled and empty levels close together. A molecule with a small gap was tried at other total moments. Other methods began from r²SCAN+rVV10's moments, and on a slab kept an open shell's total. The lowest state is given, and that search can miss a lower one. The values in HSE06-D3(BJ), rev-vdW-DF2 and RPBE are such single points on r²SCAN+rVV10's structures, and not those methods' own minima or saddles. RPBE has no dispersion term, so can put a state that dispersion binds, as it does a large adsorbed molecule, far too high. Short launches in RPBE start each run, seed its spins, and print the charges of r²SCAN+rVV10's orbitals, which they then hold still. Their energies and forces, of which VASP can warn, aren't used. HSE06's exact exchange is on VASP's coarser grid (PRECFOCK = Fast), which by an estimate puts about 1% of such cases off by 0.02 to 0.05 eV, or over 10% of a small value.", "search": "Paths were searched with the potential PET-MAD (PET-MAD-S 1.6, learned from r²SCAN without spin), with D3(BJ) added. From 1 choice of reacting atoms it relaxed 104 poses with the bonds half made, tried to climb from 10 of them to saddles, and drove the bonds from 10 other starts, and found 17 paths, repeats included. 3 of the lowest paths were then tried in DFT. The record gives one that runs downhill from the gas if there is one, and otherwise the lowest, preferring those without side reactions. Each saddle has a negative curvature in DFT, and was followed down on both sides. A lower path, or another reaction altogether, may exist. Any barrier between the gas and the path's start wasn't searched for in DFT. Beside those counts, a second search from 26 new starts, with another learned potential, offered DFT one further path. The lowest product was also sought by a second search, from new starts.", "clusters": "A value “on a cluster” is the slab's in HSE06-D3(BJ), plus the named method's less HSE06-D3(BJ)'s on CH17ClGe9, which is cut from each structure around the reacting atoms, with H on its 12 cut bonds. A gas is its own cluster. Those runs are PySCF's, all-electron and scalar-relativistic (X2C), with density fitting and no counterpoise correction. The functionals are in x2c-TZVPPall with added diffuse functions, and the VV10 and rVV10 terms are evaluated on densities that were converged without them. Whatever the cluster leaves out, such as most of a molecule's binding by dispersion, stays the hybrid's. As a test of the cut, the change from r²SCAN+rVV10 to HSE06-D3(BJ) in the barrier differs by 0.01 eV between cluster and slab, or 1% of that value. In six steps of deposition, ωB97M-V's values on a cluster lay a mean 0.07 eV (6%) from its values on the whole slab in our DFT code, mostly binding more, and 0.19 eV (25%) for one adsorption.", "zero_point_terms": "They are harmonic, from the vibrations of 13 atoms at and around the reacting bonds, with all the others held. DFT's are from central differences of 0.03 Å, which soften the turning of an X–H, so that a free H₂'s or HF's reads up to about 200i cm⁻¹. "}, "known_errors": ["Where 17 saddles from the same search were set against experiments, mostly for small molecules on silicon and metals, r²SCAN+rVV10's energy from the gas was off by 0.38 eV on average (70% of their mean size), and too low in 16. Against seven measured activation energies of eliminations from silanes, halodisilanes and germanes in the gas, r²SCAN+rVV10 with zero-point terms was off by 0.18 eV on average (8%), and missed our mark on the changes between like reactions (0.28 eV off, or about 100% of their mean size). On those molecules ωB97M-V (7%) and CCSD(T) (5%) met our marks. The highest step of one atom's removal didn't predict the measured activation energies of eight whole etches of Si and SiO₂, and missed our mark. Three of those, all by halogens or their atoms, had a stage for which no path to a stable product was found, and the other five were off by 0.8 eV on average (about 80%). These checks, and any counts of repeated searches, are from calculations in our DFT code, another code. The quickest 26 of 28 steps that were searched afresh in both codes had the same sort of outcome, though in one a search found only a part of the path. Their r²SCAN+rVV10 barriers and other energies differed by a mean 0.018 eV (under 2%), and by at most 0.05 eV but for two reaction energies (0.13 and 0.28 eV), whose searches probably found different products. The other 2 weren't compared.", "In a random 44 steps with a whole barrier, a harder search from another seed moved that by a mean 0.04 eV (3%), and lowered no highest saddle by over 0.05 eV, but in two it found only a barrier 0.3 or 0.5 eV (5 or 48%) higher. Of eight with a partial or stray path, it lowered one by 1.05 eV (75% of those barriers' mean). Of 11 with no barrier, it gave a saddle in one. ", "Energies are electronic ones, extrapolated to no smearing, with no zero-point, thermal or entropy terms and no spin–orbit coupling. They hold for this slab and coverage, and the slab's size wasn't varied for this case."], "reacting_bonds": {"mechanism_searched": "The reacting Ge atom gains Cl, and the Ge atom from which it parts gains H.", "site_and_mechanism": "directly", "bonds_to_form": ["Ge49–Cl84", "Ge52–H85"], "bonds_to_break": ["Cl84–H85", "Ge49–Ge52"]}, "outcome": "One saddle was found on the path.", "values": [{"quantity": "barrier", "definition": "The energy of the saddle less that of the path's start.", "eV": {"r²SCAN+rVV10": 1.23, "HSE06-D3(BJ)": 1.37, "rev-vdW-DF2": 1.14, "RPBE": 1.46, "ωB97M-V on a cluster": 1.48}, "agreement": "The slab's 3 methods with dispersion span 0.23 eV, or 19% of r²SCAN+rVV10's value.", "zero_point_term_to_add_eV": {"r²SCAN+rVV10": -0.07}}, {"quantity": "saddle's energy from the gas", "definition": "The energy of the saddle less that of the reactants apart. It's negative where the saddle lies below the gas's level.", "eV": {"r²SCAN+rVV10": 1.06, "HSE06-D3(BJ)": 1.18, "rev-vdW-DF2": 0.97, "RPBE": 1.52, "ωB97M-V on a cluster": 1.34}, "agreement": "The slab's 3 methods with dispersion agree on the sign, and span 0.21 eV, or 20% of r²SCAN+rVV10's value. RPBE, without dispersion, has the same sign as r²SCAN+rVV10.", "zero_point_term_to_add_eV": {"r²SCAN+rVV10": -0.04}}, {"quantity": "reverse barrier", "definition": "The energy of the saddle less that of the path's end.", "eV": {"r²SCAN+rVV10": 1.5, "HSE06-D3(BJ)": 1.62, "rev-vdW-DF2": 1.34, "RPBE": 1.24, "ωB97M-V on a cluster": 1.84}, "agreement": "The slab's 3 methods with dispersion span 0.28 eV, or 19% of r²SCAN+rVV10's value.", "zero_point_term_to_add_eV": {"r²SCAN+rVV10": -0.1}}, {"quantity": "largest rise", "definition": "Each method's own largest rise from one state to a later one, between the reactants and the products, among the states that it calculated. In r²SCAN+rVV10 it's from the path's start to the saddle.", "eV": {"r²SCAN+rVV10": 1.23, "HSE06-D3(BJ)": 1.37, "rev-vdW-DF2": 1.14, "RPBE": 1.52, "ωB97M-V on a cluster": 1.48}, "agreement": "The slab's 3 methods with dispersion span 0.23 eV, or 19% of r²SCAN+rVV10's value.", "zero_point_term_to_add_eV": {"r²SCAN+rVV10": -0.07}}, {"quantity": "adsorption energy", "definition": "The energy of the path's start less that of the reactants apart. It's negative where the gas binds, before it reacts. Only places near the reacting sites were searched.", "eV": {"r²SCAN+rVV10": -0.16, "HSE06-D3(BJ)": -0.2, "rev-vdW-DF2": -0.17, "RPBE": 0.06, "ωB97M-V on a cluster": -0.15}, "agreement": "The slab's 3 methods with dispersion agree on the sign, and span 0.04 eV, or 25% of r²SCAN+rVV10's value. RPBE, without dispersion, has the opposite sign to r²SCAN+rVV10.", "zero_point_term_to_add_eV": {"r²SCAN+rVV10": 0.02}}, {"quantity": "reaction energy", "definition": "The energy of the path's end less that of the reactants apart. It's negative where the step releases energy. The product is the minimum in which this path ends, and may not be the lowest.", "eV": {"r²SCAN+rVV10": -0.43, "HSE06-D3(BJ)": -0.44, "rev-vdW-DF2": -0.37, "RPBE": 0.28, "ωB97M-V on a cluster": -0.51}, "agreement": "The slab's 3 methods with dispersion agree on the sign, and span 0.07 eV, or 16% of r²SCAN+rVV10's value. RPBE, without dispersion, has the opposite sign to r²SCAN+rVV10.", "zero_point_term_to_add_eV": {"r²SCAN+rVV10": 0.06}}], "rate_constants": {"about": "log₁₀ of rates in s⁻¹ over one saddle at one site, by harmonic transition-state theory. Each takes its method's energies, and r²SCAN+rVV10's quantum vibrations of the atoms that the zero-point terms cover, with those under 50 cm⁻¹ raised to that. The spread is that of the methods with dispersion. It isn't the whole error, since tunnelling, other paths, anharmonic motion and the other atoms' entropy are left out. None is given where a barrier is too low for the theory, or from a molecule that the method binds by under 3kT. They haven't been checked against measurements, and aren't rates of growth or etching.", "tables": [{"of": "From the gas over the saddle. It's for a free site and an ideal gas at 1 Torr, and holds while adsorbed molecules mostly desorb again. None is given where they would mostly fill the site.", "rates": [{"celsius": 25, "log10_per_second": {"r²SCAN+rVV10": -14.2, "HSE06-D3(BJ)": -16.2, "rev-vdW-DF2": -12.6, "RPBE": -21.9, "ωB97M-V on a cluster": -18.8}, "spread_in_decades": 6.2}, {"celsius": 250, "log10_per_second": {"r²SCAN+rVV10": -6.7, "HSE06-D3(BJ)": -7.8, "rev-vdW-DF2": -5.8, "RPBE": -11.1, "ωB97M-V on a cluster": -9.4}, "spread_in_decades": 3.6}, {"celsius": 600, "log10_per_second": {"r²SCAN+rVV10": -2.6, "HSE06-D3(BJ)": -3.3, "rev-vdW-DF2": -2.0, "RPBE": -5.2, "ωB97M-V on a cluster": -4.2}, "spread_in_decades": 2.2}]}, {"of": "From the path's start over the saddle. The molecule can desorb instead, so this doesn't rank gases by how readily they react.", "rates": [{"celsius": 25, "log10_per_second": {"r²SCAN+rVV10": -7.7, "HSE06-D3(BJ)": -10.2, "rev-vdW-DF2": -6.2, "RPBE": null, "ωB97M-V on a cluster": -12.1}, "spread_in_decades": 5.9}, {"celsius": 250, "log10_per_second": {"r²SCAN+rVV10": 0.7, "HSE06-D3(BJ)": -0.7, "rev-vdW-DF2": 1.6, "RPBE": null, "ωB97M-V on a cluster": null}}]}, {"of": "Backwards from the path's end over the saddle.", "rates": [{"celsius": 25, "log10_per_second": {"r²SCAN+rVV10": -10.8, "HSE06-D3(BJ)": -12.9, "rev-vdW-DF2": -8.1, "RPBE": -6.4, "ωB97M-V on a cluster": -16.7}, "spread_in_decades": 8.6}, {"celsius": 250, "log10_per_second": {"r²SCAN+rVV10": -0.5, "HSE06-D3(BJ)": -1.6, "rev-vdW-DF2": 1.1, "RPBE": 2.1, "ωB97M-V on a cluster": -3.8}, "spread_in_decades": 4.9}, {"celsius": 600, "log10_per_second": {"r²SCAN+rVV10": 5.1, "HSE06-D3(BJ)": 4.4, "rev-vdW-DF2": 6.0, "RPBE": 6.6, "ωB97M-V on a cluster": 3.1}, "spread_in_decades": 2.9}]}]}, "notes": ["A separate search over sites and conformers found no product of this equation alone that lies more than 0.05 eV below this path's."], "states": {"about": "All of these are r²SCAN+rVV10's, unless a key names another method. An atom's number is its place in the cell, and a bonded neighbour is any atom within about 1.3 times the sum of the covalent radii, which at a saddle can be a mere contact. Energies count from the surface before the step, with any arriving gas far away. An imaginary wavenumber is from DFT's curvature along a direction that the optimiser's model gave, so its size is roughly a lower limit. Stiff vibrations are the harmonic ones above 1300 cm⁻¹, of the atoms around the reacting bonds alone. A slab's gap and edges are those of the whole thin slab at its k-points, surface states and underside included, so they aren't the material's own. Those points omit Γ, so they can overstate even the slab's gap, and serve only to compare states. Where a molecule has no bound empty level, its LUMO is a state of its box. The dipole is the whole cell's, and is positive where its positive end is on top. Bader's charges are left out where their basins were doubtful, and on a slab with covalent bonds between like atoms, where their signs can mislead. Hirshfeld's are on another scale, and are usually several times smaller. ", "in_order": [{"state": "the surface before the step", "is": "a minimum", "lengths_Å": {"Ge49–Ge52": 2.5}, "stiff_vibrations_per_cm": [1437, 1439, 2039, 3027, 3123, 3127], "bonded_neighbours_Å": {"Ge49": "C80 1.97, Ge42 2.45, Ge41 2.45, Ge52 2.50", "Ge52": "H75 1.54, Ge44 2.45, Ge45 2.45, Ge49 2.50"}, "hirshfeld_charges_e": {"Ge49": 0.12, "Ge52": 0.05}, "gap_eV": {"r²SCAN+rVV10": 1.39, "HSE06-D3(BJ)": 1.74}, "band_edges_from_the_vacuum_eV": {"r²SCAN+rVV10": {"highest_filled": -4.78, "lowest_empty": -3.39}, "HSE06-D3(BJ)": {"highest_filled": -4.97, "lowest_empty": -3.22}}, "dipole_e_Å": 0.08}, {"state": "the arriving gas", "is": "a molecule of HCl", "lengths_Å": {"Cl84–H85": 1.28}, "stiff_vibrations_per_cm": [2979], "bonded_neighbours_Å": {"Cl84": "H85 1.28", "H85": "Cl84 1.28"}, "hirshfeld_charges_e": {"Cl84": -0.11, "H85": 0.11}, "homo_lumo_gap_eV": {"r²SCAN+rVV10": 7.79, "HSE06-D3(BJ)": 8.3}}, {"state": "the path's start", "is": "a minimum", "energy_eV": -0.16, "lengths_Å": {"Ge49–Cl84": 4.4, "Ge52–H85": 2.92, "Cl84–H85": 1.29, "Ge49–Ge52": 2.51}, "stiff_vibrations_per_cm": [1434, 1439, 1949, 2779, 3024, 3116, 3135], "bonded_neighbours_Å": {"Ge49": "C80 1.97, Ge41 2.45, Ge42 2.45, Ge52 2.51", "Ge52": "H75 1.56, Ge44 2.45, Ge45 2.45, Ge49 2.51", "Cl84": "H85 1.29", "H85": "Cl84 1.29"}, "hirshfeld_charges_e": {"Ge49": 0.11, "Ge52": 0.05, "Cl84": -0.07, "H85": 0.08}, "gap_eV": {"r²SCAN+rVV10": 1.38, "HSE06-D3(BJ)": 1.74}, "dipole_e_Å": -0.09}, {"state": "the saddle", "is": "a saddle", "energy_eV": 1.06, "lengths_Å": {"Ge49–Cl84": 3.23, "Ge52–H85": 1.78, "Cl84–H85": 1.92, "Ge49–Ge52": 3.09}, "angles_deg": {"H85–Cl84–Ge49": 29, "Ge52–Ge49–Cl84": 61, "Cl84–H85–Ge52": 120, "Ge49–Ge52–H85": 31}, "imaginary_wavenumber_per_cm": 646, "stiff_vibrations_per_cm": [1412, 1431, 2086, 3023, 3123, 3154], "bonded_neighbours_Å": {"Ge49": "H85 1.81, C80 1.96, Ge41 2.45, Ge42 2.45", "Ge52": "H75 1.54, H85 1.78, Ge44 2.44, Ge45 2.45", "Cl84": "none", "H85": "Ge52 1.78, Ge49 1.81"}, "hirshfeld_charges_e": {"Ge49": 0.19, "Ge52": 0.14, "Cl84": -0.28, "H85": -0.04}, "gap_eV": {"r²SCAN+rVV10": 1.33, "HSE06-D3(BJ)": 1.73}, "dipole_e_Å": -0.4}, {"state": "the path's end", "is": "a minimum", "energy_eV": -0.43, "lengths_Å": {"Ge49–Cl84": 2.2, "Ge52–H85": 1.52, "Cl84–H85": 2.73, "Ge49–Ge52": 4.6}, "stiff_vibrations_per_cm": [1431, 1432, 2032, 2130, 3030, 3132, 3138], "bonded_neighbours_Å": {"Ge49": "C80 1.95, Cl84 2.20, Ge42 2.44, Ge41 2.44", "Ge52": "H85 1.52, H75 1.55, Ge45 2.44, Ge44 2.44", "Cl84": "Ge49 2.20", "H85": "Ge52 1.52"}, "hirshfeld_charges_e": {"Ge49": 0.2, "Ge52": 0.1, "Cl84": -0.13, "H85": -0.06}, "gap_eV": {"r²SCAN+rVV10": 1.5, "HSE06-D3(BJ)": 1.86}, "dipole_e_Å": -0.07}]}, "structures": {"about": "Positions in Å of the reacting groups and the atoms that hold them, with the vacuum along +z. The minima and saddles are r²SCAN+rVV10's. The slab is periodic in its plane, so two bonded atoms may be printed a cell apart.", "the path's start": "Ge41 4.33 4.16 14.01; Ge42 7.15 6.98 14.03; Ge44 6.98 1.49 14.02; Ge45 9.82 4.33 14.03; Ge49 6.16 5.15 15.31; Ge52 7.93 3.37 15.27; H75 8.33 2.94 16.71; C80 5.55 5.67 17.11; Cl84 8.87 5.20 18.78; H85 8.68 4.22 17.96", "the saddle": "Ge41 4.31 4.13 13.97; Ge42 7.17 7.03 14.07; Ge44 6.95 1.47 13.98; Ge45 9.86 4.35 14.07; Ge49 5.93 5.34 15.33; Ge52 8.12 3.16 15.31; H75 8.48 2.60 16.69; C80 5.10 5.84 17.03; Cl84 8.38 5.56 17.43; H85 7.40 4.59 16.09", "the path's end": "Ge41 4.29 4.17 14.02; Ge42 7.11 7.07 14.02; Ge44 7.02 1.44 14.04; Ge45 9.86 4.29 14.06; Ge49 5.61 5.71 15.38; Ge52 8.85 2.45 15.30; H75 9.93 1.37 15.09; C80 4.41 6.59 16.64; Cl84 6.92 4.64 16.78; H85 8.71 2.58 16.81"}, "run_times": ["relaxations with the learned potential PET-MAD and D3(BJ) (83 atoms): 44 s on 8 vCPUs (Intel Xeon).", "search for the step's paths with the learned potential PET-MAD and D3(BJ) (85 atoms): 2,426 s on 16 vCPUs (AMD EPYC).", "starts for a second search with the learned potential PET-MAD and D3(BJ) (85 atoms): 312 s on 8 vCPUs (AMD EPYC).", "searches for saddles and their ends with a learned potential, and not DFT (85 atoms): 93 s on one shared H100.", "single points on a second search's paths with the learned potential PET-MAD and D3(BJ) (85 atoms): 40 s on 4 vCPUs (AMD EPYC).", "search for the lowest product with the learned potential PET-MAD and D3(BJ) (85 atoms): 306 s on 16 vCPUs (AMD EPYC).", "first guesses at the step's saddles with the learned potential PET-MAD and D3(BJ) (85 atoms): 265 s on 16 vCPUs (AMD EPYC).", "relaxations with a learned potential, and not DFT (85 atoms): 38 s on one shared H100.", "checks of the proposed structures with the learned potential PET-MAD and D3(BJ) (85 atoms): 16 s on 8 vCPUs (AMD EPYC).", "single points of a molecule or a capped cluster in HSE06-D3(BJ), ωB97M-V, r²SCAN+rVV10, in a triple-zeta basis, in PySCF (26 atoms): 456 s on 16 vCPUs (AMD EPYC).", "single points of a molecule or a capped cluster in HSE06-D3(BJ), ωB97M-V, r²SCAN+rVV10, in a triple-zeta basis, in PySCF (2 atoms): 6 s on 8 vCPUs (AMD EPYC).", "single points of a molecule or a capped cluster in HSE06-D3(BJ), ωB97M-V, r²SCAN+rVV10, in a triple-zeta basis, in PySCF, 3 runs (28 atoms): 291 to 334 s each on 32 vCPUs (AMD EPYC)."]}